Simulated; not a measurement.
{"formula": "VRhZn", "space_group": "P4/nmm", "property": "surface energy and work function", "of": {"face": "(1 0 0)", "termination": "half a plane of VRhZn, with VRhZn at 1.49 Å beneath it as cut"}, "method": {"name": "r²SCAN on a slab", "program": "dft", "known_error": "In our r²SCAN tests, work functions were 0.2 eV too low on average and up to 0.7 (37 faces of 16 crystals), and five elements' mean surface energies within 21% of measurement; compounds' are untested."}, "notes": ["The surface stress is rough: in our test on one face of a metal, it went from 0.8 to 1.9 N/m with the mesh and the thickness.", "The cut leaves half of one plane on each side, and a face that ends in a whole plane can have very different values.", "The slab is bare and stoichiometric. A learned potential (PET-OMat) chose its cut and starting positions, from which r²SCAN relaxed it. A reconstruction may have been missed, and no other thickness was tried."], "values": {"surface_energy_J_per_m2": 2.38, "work_function_eV": 4.15, "tensile_surface_stress_averaged_over_directions_N_per_m": 3.8, "outer_atoms_move_out_from_slab_middle_A": {"V": -0.1, "Rh": 0.2, "Zn": -0.03}}, "structure": {"origin_choice": 2, "cell": {"a": 2.972, "c": 9.097}, "sites": [["V", "2c", 0.25, 0.25, 0.0837], ["Rh", "2c", 0.25, 0.25, 0.7579], ["Zn", "2c", 0.25, 0.25, 0.4162]], "relaxed_in": "r²SCAN", "starting_structure": "a guess, made by putting other elements into another crystal's structure, and relaxing or resizing it with learned potentials", "slab": {"atoms": 60, "thickness_A": 14.9, "surface_cell": {"a": 2.97, "b": 18.19, "gamma": 90.0}}}, "ground_state": {"method": "r²SCAN", "program": "dft", "energy_above_hull_meV_per_atom": 6, "magnetic_order": "none"}, "notes_on_the_results": {"notes": ["The cut breaks 14.8 Rh–Zn (2.63 Å), 14.8 V–Rh (2.55 Å), 14.8 V–V (2.60 to 2.97 Å), 14.8 Zn–Zn (2.60 to 2.97 Å), 7.4 Rh–Rh (2.97 Å) and 3.7 V–Zn (3.02 Å) bonds per nm², for the two new faces together.", "Another cut of this face gives 2.39 J/m²."]}, "run_times": {"this_property": ["The learned potential PET-OMat, first guess at the structure, which DFT may not use (6 atoms): 10 s on 4 vCPUs (AMD EPYC).", "The learned potential PET-OMat, screening and relaxations of candidate slabs, 3 runs (at most 112 atoms): from 39 s (1 face) to 2.2 min (14 faces) on 16 vCPUs (AMD EPYC), summing to 3.7 min.", "r²SCAN relaxation in a fixed cell, 5 runs (cell with vacuum): from 7 s (12 atoms, 169 k-points, 4 steps) to 2.1 min (60 atoms, 26 k-points, 5 steps) on 16 vCPUs, summing to 4.7 min.", "r²SCAN single point, 4 runs: from 19 s (6 atoms, 2,888 k-points) to 35 s (6 atoms, 2,622 k-points) on 4 vCPUs (AMD EPYC), summing to 1.7 min.", "r²SCAN single point, 5 runs: from 18 s (12 atoms, 1,254 k-points) to 97 s (60 atoms, 57 k-points, cell with vacuum) on 16 vCPUs (AMD EPYC), summing to 4.1 min.", "Together these used 3.5 vCPU-hours.", "These runs were for 5 cuts of its faces together."]}}